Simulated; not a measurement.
{"formula": "CaMoO4", "space_group": "I4_1/a", "property": "the formation energy and the cohesive energy", "method": {"name": "the RPA on formation and cohesion, starting from the crystal as relaxed in r²SCAN", "program": "VASP 6.6.1", "as_run": ["VASP calculated the energy by the RPA, with exact exchange, on r²SCAN's orbitals, for the structure that r²SCAN relaxed, and moved no atom."], "by_quantity": ["formation energy, cohesive energy: RPA"], "in_general": "Exact exchange plus correlation in the random-phase approximation (RPA), on r²SCAN's orbitals, for the relaxed crystal, its elements and most free atoms, without vibrations. It takes metals and magnets. In our tests it missed 41 measured formation enthalpies by 0.05 eV per atom on average, and r²SCAN by 0.07. Twelve light insulators' cohesive energies were 0.1 to 0.4 eV per atom below the measurements in Goldzak et al. (2022). VASP gives the exchange and correlation energies. In a second check, our DFT code repeats them for the crystal and most elements, but no free atom. Our own scripts combine and extrapolate runs with several cutoffs, k-meshes, boxes and frozen cores.", "caveats": ["In our tests the RPA bound most nonmagnetic oxides and fluorides too weakly, usually by under 0.1 eV per atom, and at worst by about 0.2.", "The error is judged from the changes with the k-mesh and from tests against a second program. The cohesive energy's error also has an allowance for the free atoms, which is largest, and partly a guess, for an open d shell. Both errors leave out the RPA's own error.", "The RPA's orbitals, r²SCAN's and not PBEsol's, were chosen here partly because they matched measured energies and volumes slightly better, in tests that may have included this crystal."]}, "notes": ["VASP calculated the energy by the RPA, with exact exchange, on r²SCAN's orbitals, for the structure that r²SCAN relaxed, and moved no atom.", "The error is judged from the changes with the k-mesh and from tests against a second program. The cohesive energy's error also has an allowance for the free atoms, which is largest, and partly a guess, for an open d shell. Both errors leave out the RPA's own error. Between two forms of one formula the elements cancel, which usually leaves an error of 0.01 to 0.025 eV per atom. The calculations went as far as 27 k-points for CaMoO₄."], "values": {"formation_energy_by_the_RPA_in_eV_per_atom": -2.63, "cohesive_energy_by_the_RPA_in_eV_per_atom": 5.58}, "structure": {"origin_choice": 2, "cell": {"a": 5.226, "c": 11.383}, "sites": [["Ca", "4a", 0, 0.25, 0.125], ["Mo", "4b", 0, 0.25, 0.625], ["O", "16f", 0.1506, 0.0075, 0.7097]], "relaxed_in": "r²SCAN", "starting_structure": "a measured one from the Crystallography Open Database"}, "notes_on_the_results": {"notes": ["Formation energy by the RPA: −2.63 ± 0.03 eV per atom, from fcc Ca (space group Fm-3m), bcc Mo (space group Im-3m) and O₂ molecules, whose energies were found beforehand. Solid Ca and Mo are as r²SCAN+rVV10 relaxed them.", "r²SCAN itself gives a formation energy of −2.755 eV per atom. In our tests the RPA bound most nonmagnetic oxides and fluorides too weakly, usually by under 0.1 eV per atom, and at worst by about 0.2.", "Cohesive energy by the RPA: 5.58 ± 0.05 eV per atom, from free atoms, without zero-point motion. For comparison, it gives 1.56 for fcc Ca, 6.34 for bcc Mo and 2.46 for O₂ molecules, in eV per atom.", "r²SCAN itself gives a cohesive energy of 5.93 eV per atom. On the same structure as the RPA, exact exchange alone gives 2.7 eV per atom."], "on_the_method": {"uncertainty_of_the_calculation": {"formation energy": "0.03 eV per atom", "cohesive energy": "0.05 eV per atom"}}}, "run_times": {"this_calculation": ["Choice of k-meshes: 1 s on 4 vCPUs (AMD EPYC).", "VASP, r²SCAN ground state, 4 runs (12 atoms): from 26 s (2×2×2 k-mesh) to 84 s (6×6×6 k-mesh) on 16 vCPUs, summing to 3.2 min.", "VASP, RPA@r²SCAN total energy with its ground state (12 atoms, 2×2×2 k-mesh, 540 eV cutoff, all bands, 360 eV response cutoff): 51 min on 32 vCPUs (AMD EPYC).", "VASP, RPA@r²SCAN total energy at reduced cutoffs with its ground state, 2 runs (12 atoms, 400 eV cutoff, bands to 220 eV, 150 eV response cutoff): 4.1 min (2×2×2 k-mesh) and 9.8 min (16 k-points) on 16 vCPUs (AMD EPYC).", "VASP, RPA@r²SCAN total energy at reduced cutoffs with its ground state (12 atoms, 3×3×3 k-mesh, 400 eV cutoff, bands to 220 eV, 150 eV response cutoff): 9.7 min on 32 vCPUs (AMD EPYC).", "Together these used 37 vCPU-hours."]}}